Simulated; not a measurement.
{"formula": "Ba2InSbSe5", "space_group": "Cmc2_1", "property": "point defect", "of": {"defect": "Te on Sb's site"}, "method": {"name": "r²SCAN+rVV10 supercell at one k-point, searched from several starting structures in PBEsol, corrected for its size, and set against HSE06's band edges", "program": "VASP 6.6.1, with our DFT code for the band edges and the permittivity, and pydefect 0.10.1 for the correction"}, "notes": ["Only the nearest neighbours are listed, so longer bonds may be left out.", "The remaining notes are on the crystal's structure and ground state.", "Without spin–orbit coupling, a narrow gap in r²SCAN+rVV10 of a compound of Sb, Te, Hg or Tl can be too wide as well as too narrow."], "caution": "Some of these results are doubtful; see the notes after them.", "structure": {"cell": {"a": 4.304, "b": 19.022, "c": 13.157}, "sites": [["Ba", "4a", 0, 0.1134, 0], ["Ba", "4a", 0, 0.1297, 0.3788], ["In", "4a", 0, 0.4393, 0.2418], ["Sb", "4a", 0, 0.218, 0.6658], ["Se", "4a", 0, 0.0439, 0.6306], ["Se", "4a", 0, 0.2836, 0.0252], ["Se", "4a", 0, 0.3104, 0.3213], ["Se", "4a", 0, 0.3545, 0.687], ["Se", "4a", 0, 0.4963, 0.9121]], "relaxed_in": "r²SCAN+rVV10", "starting_structure": "a measured one from the Crystallography Open Database"}, "values": {"host_band_gap_eV": 1.48, "stable_charges": [1, -1], "further_charges_may_be_stable": true, "transition_levels": [{"charges": "+1/-1", "above_valence_band_eV": 0.87, "below_conduction_band_eV": 0.61}], "formation_energy_with_fermi_level_at_valence_band_top_eV": {"+1": -0.34, "0": 0.62, "-1": 1.41}, "formation_energy_with_fermi_level_in_mid_gap_eV": 0.4, "growth_for_these_energies": {"favours_the_defect": "most", "chemical_potentials_from_elements_at_0_K_eV": {"Te": 0.0, "Sb": -0.72}, "in_equilibrium_with": ["elemental Te", "solid Ba₂In₂Se₅ from the Materials Project", "solid BaTeSe₃ (structure by analogy)", "solid Ba₃Sb₂Se₇ from the Materials Project"]}, "capture_of_a_carrier": {"charge_before": -1, "captures": "hole", "zero_phonon_line_eV": 0.79, "relaxation_energy_eV": 0.54, "mean_phonon_energy_meV": 12, "huang_rhys_factor": 44.6, "classical_barrier_to_nonradiative_capture_eV": 0.03, "emission_peak_if_radiative_eV": null, "emission_width_at_300_K_eV": null}}, "ground_state": {"method": "r²SCAN+rVV10", "program": "our DFT code", "energy_above_hull_meV_per_atom": 0, "magnetic_order": "none"}, "notes_on_the_results": {"notes": ["By its imaginary polar vibration the perfect crystal would distort at 0 K, and these numbers are for the undistorted form.", "Charges from +1 to −1 were calculated, in a supercell of 54 atoms whose images lie 11.5 Å apart. There, at one mean-value k-point, away from Γ, VASP relaxed eleven defect structures with PBEsol, and then, with r²SCAN+rVV10, the best at each charge that the defect held. A relaxation stops, often at its first step in the second functional, once it is predicted to gain under 4 meV more in the first or 8 meV in the second, and that gain is counted. One that runs out of steps may have up to 50 meV left. The size correction (after Kumagai and Oba) uses a static permittivity taken as 15 to over 200 by axis. In our DFT code's perturbation theory with r²SCAN a polar vibration is imaginary, at 38i cm⁻¹, so the crystal has no static permittivity of its own, and that vibration is taken as real and very soft.", "Aligned by the mean electrostatic potential, HSE06's valence-band top lies 0.19 eV below r²SCAN+rVV10's, and its conduction-band bottom 0.18 eV above r²SCAN+rVV10's, whose gap is 1.10 eV with the supercell's settings. These values leave out spin–orbit coupling, which narrows the ground state's gap by 0.03 eV. Unless it is said below, a deep level stays put while those edges move, so its depth changes by that edge's shift.", "The level (+1/−1) takes more than one electron at once, but there the charge 0 lies 0.08 eV higher, so near that a negative U isn't shown.", "At a charge of +1, it has 5 Se at 2.58 to 2.91 Å, where Sb had 5 Se at 2.61 to 3.02 Å. At a charge of −1, it has 3 Se at 2.62 to 2.78 Å, where Sb had 5 Se at 2.61 to 3.02 Å (of which 2 Se are now 3.70 Å away), and lies 0.7 Å off the site.", "At a charge of −1 the defect can capture a hole from the valence-band top, which frees 0.79 eV. The atoms then move, by 8.1 amu^½ Å in mass-weighted distance, and give 0.54 eV to phonons, so the emission peaks at 0.24 eV. Of that relaxation, 0.19 eV is the correction for the cell's size, mostly for the ions' polarisation beyond it. The motion and its forces are only those within the cell. By the forces that set off that motion, the phonons' mean energy is 12 meV, and so the Huang–Rhys factor is 45. That makes the band 0.19 eV wide at half its height in the cold, and 0.40 eV at 300 K. The two states' parabolas cross 0.03 eV up, which is the classical barrier to capture without light. Any error in HSE06's gap passes into these energies. This capture is at the level (0/−1), 0.79 eV above the valence-band top and 0.69 eV below the conduction-band bottom. That isn't among the levels above, since the state at a charge of 0 misses being stable by 0.08 eV where it comes nearest. In that state, with one unpaired electron and 41% of the atoms' spin on one Te, it has 5 Se at 2.59 to 3.20 Å, where Sb had 5 Se at 2.61 to 3.02 Å. Stiff modes rule the phonons' mean energy, so the Huang–Rhys factor is a lower bound. By these energies so much of what the capture frees goes to phonons that it would hardly give light, so its peak and width are only for information. In our tests in GaN, this method's emission peaks were 0.15 to 0.9 eV too low.", "With the Fermi level less than 0.34 eV above the valence-band top, or less than 0.07 eV below the conduction-band bottom, its energy is below zero, so it would form until it had pushed the Fermi level back."], "on_the_method": {"known_error": "Twenty donors' levels were 0.15 eV from measured ones on average, but the seven deeper than 0.1 eV were 0.4 off and the worst 1.4; formation energies were 0.5 eV off for Schottky and Frenkel pairs, nearly all in halides, and a like calculation of neutral oxygen vacancies was 0.8 eV off."}}, "run_times": {"this_property": ["Our DFT code, r²SCAN single point, 2 runs (18 atoms): 50 s (20 k-points) and 2.4 min (80 k-points) on 4 vCPUs (Intel Xeon).", "Our DFT code, r²SCAN single point with band energies, 2 runs (18 atoms, 20 k-points): 12 s (bands at 21 k-points) and 18 s (bands at 49 k-points) on 16 vCPUs (AMD EPYC).", "Our DFT code, r²SCAN single point with band energies (18 atoms, 20 k-points, bands at 17 k-points): 2.0 min on 4 vCPUs (Intel Xeon).", "Our DFT code, HSE06 single point with band energies (18 atoms, 40 k-points, bands at 2 k-points): 6.8 min on 32 vCPUs (AMD EPYC).", "Our DFT code, r²SCAN single point with band energies (18 atoms, 60 k-points, bands at 4 k-points): 43 s on 4 vCPUs (AMD EPYC).", "Our DFT code, r²SCAN DFPT Γ-point phonons, permittivity and Born charges with their ground state (18 atoms, 40 k-points, further k-points of its own for the field's response): 3.2 min on 16 vCPUs (AMD EPYC).", "Our DFT code, r²SCAN DFPT Γ-point phonons with their ground state (18 atoms, 120 k-points): 3.2 min on 16 vCPUs (AMD EPYC).", "pydefect, finite-size charge corrections, 12 runs: 2 to 4 s each on 4 vCPUs (Intel Xeon), summing to 36 s.", "Its runs, timed or not, include those on the perfect crystal, and any on an element, but not those behind its hull of competing phases."]}}